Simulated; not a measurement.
{"material": "Nb₃Au₂ on O-terminated diamond(001)", "family": "contacts to diamond", "design": {"semiconductor": "diamond", "face": "(001)", "contact": "Nb3Au2", "termination": "O"}, "name": "Nb₃Au₂ on O-terminated diamond(001)", "semiconductor": "diamond", "semiconductor_face": "(001)", "contact": "Nb3Au2", "contact_structure": "relaxed from COD 1510447", "contact_space_group": "I4/mmm", "spin": "none, so any magnetic order is left out", "terminating_element": "O", "segregated_element": null, "method": "Periodic cells of alternating semiconductor and contact, each with two interfaces and its own orientation of the contact, which takes the strain. The learned potential PET-MAD chose each cell's endings and arrangement. Our DFT code then relaxed all but the semiconductor's middle in r²SCAN (PAW, 480 eV). A barrier joins r²SCAN's Fermi level to the bulk's HSE06 band edges through the electrostatic potential in that middle, with spin–orbit coupling in the valence edge. It and the interface energy are means of the cell's two interfaces. The interface energy is against the bulk semiconductor and the strained contact, whose strain energy is the learned potential's, at the chemical potentials given, which are in the middle of any range that is left free, and against the pure element for any added atoms. That with no reservoir has each cell at the potentials that favour it least, of those that the two crystals allow. A relaxation has settled once its forces are under 0.12 eV/Å and the next step promises under 0.03 eV, or once they are under 0.35 eV/Å and two steps have gained under 0.03 eV.", "check_against_measurements": {"summary": "This method failed its comparison with measurements on such contacts. Against published hole barriers of 38 contacts on bare or terminated diamond, it was 0.62 eV off (root mean square), and 0.31 eV too high on average. The difference between two contacts or terminations was 0.66 eV off, which ties with the 0.67 eV of predicting none. Compounds and interface energies are unchecked. That comparison came before terminated faces were made to keep their order, and a rerun of most of those cases was no better. The calculated gap is 5.30 eV, against a measured 5.47 (as quoted by Baumann and Nemanich, Journal of Applied Physics 83, 2072, 1998). So these values are this method's, and aren't known to be a real contact's.", "properties": {}}, "notes": ["with one cell, the barrier is that of the arrangement found, and another search could give a different one", "the interface energy includes the added atoms' binding, against their own gas or crystal, so it can be negative", "every interface is clean and at 0 K; the search lets the outer 3 to 4 Å of each crystal mix, which for a reactive metal can take up most or all of the contact, as that may be only 11 Å thick", "the search is short and can miss the lowest arrangement, and the barriers have no image lowering or band bending", "the k-mesh is shifted to leave out the zone's centre, so states at a band's very edge aren't sampled; a negative barrier means that the Fermi level lies in the band, and its size is rough", "VASP supplied the band edges' small steps from the k-mesh to the true extrema, and the spin–orbit shift", "each face has one terminating atom for each of its outer atoms, and the search favoured arrangements that keep that layer on it under the contact"], "electron_barrier_eV": 3.18, "hole_barrier_eV": 2.12, "hse06_band_gap_eV": 5.3, "interface_energy_J_per_m2": -4.07, "interface_energy_with_no_reservoir_J_per_m2": -3.97, "values_are": "means over the cells", "cells_without_a_result": 0, "barrier_standard_error_eV": 0.52, "barrier_standard_error_is": "from the 0.52 eV by which such a contact's cells usually scatter", "chemical_potentials_against_the_elements_eV": {"C": 0.0, "Nb": -0.16, "Au": -0.24}, "cells": [{"contact_face": "(001)", "contact_strains_percent": [4.7, 4.7], "area_angstrom2": 25.4, "formula": "C88Au8Nb14O8", "electron_barrier_eV": 3.18, "hole_barrier_eV": 2.12, "interface_energy_J_per_m2": -4.07, "rough_electron_barriers_at_the_semiconductors_upper_and_lower_faces_from_the_field_in_its_middle_eV": [2.98, 3.37], "k_mesh": [6, 6, 1], "largest_force_eV_per_angstrom": 0.333, "relaxation_settled": true, "thickest_mixed_layer_angstrom": 0.0, "contact_atoms": 22, "contact_atoms_over_3.6_angstrom_from_the_semiconductors": 18, "structure_from_the_learned_potential": {"lattice_angstrom": [[5.035, 0.0, 0.0], [0.0, 5.035, 0.0], [0.016, -1.242, 38.377]], "species": ["Nb", "Nb", "Nb", "Nb", "Nb", "Nb", "O", "O", "O", "O", "C", "C", "C", "C", "C", "C", "C", "C", "C", "C", "C", "C", "C", "C", "C", "C", "C", "C", "C", "C", "C", "C", "C", "C", "C", "C", "C", "C", "C", "C", "C", "C", "C", "C", "C", "C", "C", "C", "C", "C", "C", "C", "C", "C", "C", "C", "C", "C", "C", "C", "C", "C", "C", "C", "C", "C", "C", "C", "C", "C", "C", "C", "C", "C", "C", "C", "C", "C", "C", "C", "C", "C", "C", "C", "C", "C", "C", "C", "C", "C", "C", "C", "C", "C", "C", "C", "C", "C", "O", "O", "O", "O", "Nb", "Nb", "Au", "Au", "Au", "Au", "Nb", "Nb", "Nb", "Nb", "Nb", "Nb", "Au", "Au", "Au", "Au"], "cartesian_positions_angstrom": [[2.506, -0.006, -14.42], [5.024, 2.512, -14.392], [2.51, 2.518, -13.081], [5.027, -0.0, -13.069], [2.511, -0.002, -11.379], [5.032, 2.515, -11.246], [1.288, 1.246, -10.152], [1.28, 3.79, -10.149], [3.743, 3.79, -10.154], [3.747, 1.24, -10.152], [1.689, 1.263, -8.828], [1.686, 3.772, -8.826], [3.335, 3.771, -8.833], [3.339, 1.264, -8.832], [1.34, 2.515, -8.009], [3.694, 2.52, -8.019], [3.684, -0.003, -8.007], [1.341, 0.001, -8.007], [5.029, 2.511, -7.204], [-0.003, -0.006, -7.204], [2.522, 2.512, -7.03], [2.51, -0.0, -7.024], [5.035, 3.769, -6.278], [0.004, 1.254, -6.279], [2.517, 1.258, -6.166], [2.516, 3.772, -6.172], [1.242, 3.775, -5.337], [3.795, 1.255, -5.338], [1.243, 1.254, -5.332], [3.79, 3.772, -5.338], [1.248, 2.517, -4.45], [3.788, -0.004, -4.45], [1.247, 5.031, -4.447], [3.789, 2.513, -4.45], [2.518, 2.518, -3.561], [2.518, 0.0, -3.561], [0.0, 2.518, -3.561], [0.0, 0.0, -3.561], [2.518, 3.777, -2.67], [2.518, 1.259, -2.67], [0.0, 3.777, -2.67], [0.0, 1.259, -2.67], [3.777, 1.259, -1.78], [3.777, 3.777, -1.78], [1.259, 1.259, -1.78], [1.259, 3.777, -1.78], [3.777, 2.518, -0.89], [3.777, 5.036, -0.89], [1.259, 2.518, -0.89], [1.259, 5.036, -0.89], [0.0, 0.0, 0.0], [0.0, 2.518, 0.0], [2.518, 0.0, 0.0], [2.518, 2.518, 0.0], [0.0, 1.259, 0.89], [0.0, 3.777, 0.89], [2.518, 1.259, 0.89], [2.518, 3.777, 0.89], [1.259, 3.777, 1.78], [1.259, 1.259, 1.78], [3.777, 3.777, 1.78], [3.777, 1.259, 1.78], [1.259, 0.0, 2.67], [1.259, 2.518, 2.67], [3.777, 0.0, 2.67], [3.777, 2.518, 2.67], [2.518, 2.518, 3.561], [2.518, 0.0, 3.561], [5.036, 2.518, 3.561], [5.036, 0.0, 3.561], [2.516, 3.777, 4.444], [2.517, 1.258, 4.442], [5.038, 3.776, 4.453], [0.002, 1.259, 4.452], [1.272, 3.777, 5.34], [3.764, 1.256, 5.334], [3.764, 3.774, 5.335], [1.273, 1.263, 5.337], [3.76, 5.033, 6.224], [3.768, 2.514, 6.223], [1.274, 5.038, 6.224], [1.269, 2.519, 6.228], [5.035, 0.001, 7.061], [0.0, 2.518, 7.069], [2.516, 0.003, 7.164], [2.519, 2.522, 7.157], [5.038, 3.78, 7.923], [5.036, 1.257, 7.922], [2.523, 3.777, 8.086], [2.518, 1.264, 8.086], [1.183, 3.779, 8.905], [3.859, 3.778, 8.911], [1.178, 1.259, 8.901], [3.857, 1.261, 8.901], [0.822, 2.523, 9.71], [0.819, 5.032, 9.712], [4.214, 2.521, 9.716], [4.212, 5.036, 9.713], [1.229, 2.502, 11.034], [1.224, 0.015, 11.036], [3.804, 2.504, 11.04], [3.802, 0.017, 11.037], [2.514, 3.778, 12.084], [5.032, 1.26, 12.276], [2.513, 1.264, 13.665], [5.031, 3.779, 13.693], [2.514, 3.782, 15.057], [5.032, 1.263, 15.106], [2.513, 1.264, 16.591], [5.03, 3.782, 16.596], [5.033, 1.27, 18.048], [2.516, 3.788, 18.028], [2.519, 1.27, 19.498], [5.037, 3.788, 19.499], [5.04, 1.267, 20.985], [2.522, 3.785, 20.977], [2.524, 1.267, 22.424], [5.042, 3.784, 22.429]]}, "structure_relaxed_in_r2scan": {"lattice_angstrom": [[5.035, 0.0, 0.0], [0.0, 5.035, 0.0], [0.022, -1.243, 38.335]], "species": ["Nb", "Nb", "Nb", "Nb", "Nb", "Nb", "O", "O", "O", "O", "C", "C", "C", "C", "C", "C", "C", "C", "C", "C", "C", "C", "C", "C", "C", "C", "C", "C", "C", "C", "C", "C", "C", "C", "C", "C", "C", "C", "C", "C", "C", "C", "C", "C", "C", "C", "C", "C", "C", "C", "C", "C", "C", "C", "C", "C", "C", "C", "C", "C", "C", "C", "C", "C", "C", "C", "C", "C", "C", "C", "C", "C", "C", "C", "C", "C", "C", "C", "C", "C", "C", "C", "C", "C", "C", "C", "C", "C", "C", "C", "C", "C", "C", "C", "C", "C", "C", "C", "O", "O", "O", "O", "Nb", "Nb", "Au", "Au", "Au", "Au", "Nb", "Nb", "Nb", "Nb", "Nb", "Nb", "Au", "Au", "Au", "Au"], "cartesian_positions_angstrom": [[2.498, -0.012, -14.375], [5.017, 2.507, -14.367], [2.507, 2.512, -12.981], [5.026, -0.006, -12.984], [2.51, -0.003, -11.482], [5.031, 2.514, -11.205], [1.279, 1.25, -10.151], [1.28, 3.778, -10.151], [3.742, 3.776, -10.153], [3.743, 1.251, -10.153], [1.692, 1.265, -8.839], [1.689, 3.768, -8.838], [3.336, 3.765, -8.839], [3.34, 1.263, -8.837], [1.333, 2.516, -8.016], [3.693, 2.514, -8.015], [3.685, -0.004, -8.017], [1.331, -0.001, -8.022], [5.03, 2.508, -7.21], [-0.006, -0.003, -7.215], [2.512, 2.516, -7.032], [2.505, -0.001, -7.034], [5.027, 3.77, -6.291], [-0.004, 1.253, -6.282], [2.515, 1.257, -6.176], [2.513, 3.775, -6.176], [1.236, 3.773, -5.346], [3.786, 1.256, -5.339], [1.242, 1.253, -5.34], [3.787, 3.777, -5.342], [1.248, 2.515, -4.454], [3.789, -0.002, -4.45], [1.246, 5.028, -4.452], [3.787, 2.518, -4.453], [2.518, 2.518, -3.561], [2.518, 0.0, -3.561], [0.0, 2.518, -3.561], [0.0, 0.0, -3.561], [2.518, 3.777, -2.67], [2.518, 1.259, -2.67], [0.0, 3.777, -2.67], [0.0, 1.259, -2.67], [3.777, 1.259, -1.78], [3.777, 3.777, -1.78], [1.259, 1.259, -1.78], [1.259, 3.777, -1.78], [3.777, 2.518, -0.89], [3.777, 5.036, -0.89], [1.259, 2.518, -0.89], [1.259, 5.036, -0.89], [0.0, 0.0, 0.0], [0.0, 2.518, 0.0], [2.518, 0.0, 0.0], [2.518, 2.518, 0.0], [0.0, 1.259, 0.89], [0.0, 3.777, 0.89], [2.518, 1.259, 0.89], [2.518, 3.777, 0.89], [1.259, 3.777, 1.78], [1.259, 1.259, 1.78], [3.777, 3.777, 1.78], [3.777, 1.259, 1.78], [1.259, 0.0, 2.67], [1.259, 2.518, 2.67], [3.777, 0.0, 2.67], [3.777, 2.518, 2.67], [2.518, 2.518, 3.561], [2.518, 0.0, 3.561], [5.036, 2.518, 3.561], [5.036, 0.0, 3.561], [2.512, 3.777, 4.444], [2.518, 1.258, 4.442], [5.038, 3.777, 4.456], [0.005, 1.258, 4.453], [1.272, 3.772, 5.344], [3.766, 1.26, 5.334], [3.761, 3.772, 5.334], [1.275, 1.261, 5.339], [3.765, 5.034, 6.222], [3.762, 2.516, 6.23], [1.272, 5.035, 6.228], [1.276, 2.515, 6.235], [5.034, 0.002, 7.069], [-0.001, 2.519, 7.068], [2.52, 0.007, 7.168], [2.52, 2.522, 7.176], [5.038, 3.777, 7.926], [5.04, 1.261, 7.926], [2.523, 3.783, 8.096], [2.524, 1.262, 8.1], [1.187, 3.788, 8.908], [3.856, 3.781, 8.912], [1.187, 1.264, 8.903], [3.859, 1.264, 8.906], [0.831, 2.53, 9.719], [0.827, 5.04, 9.724], [4.224, 2.526, 9.72], [4.22, 5.036, 9.722], [1.236, 2.509, 11.042], [1.236, 0.019, 11.045], [3.81, 2.509, 11.04], [3.811, 0.018, 11.044], [2.523, 3.781, 12.116], [5.04, 1.264, 12.281], [2.522, 1.263, 13.626], [5.04, 3.781, 13.639], [2.522, 3.78, 15.038], [5.039, 1.263, 15.089], [2.521, 1.263, 16.576], [5.039, 3.78, 16.584], [5.039, 1.263, 18.048], [2.521, 3.781, 18.037], [2.521, 1.264, 19.569], [5.039, 3.781, 19.566], [5.039, 1.264, 21.005], [2.521, 3.781, 20.995], [2.52, 1.263, 22.448], [5.038, 3.781, 22.451]]}}], "notes_on_the_results": {"notes": ["the search could add or remove atoms at the chemical potentials given, as if from a reservoir, and the interface energy includes what that gained; had the two crystals been their only source, with pure elements left over, the same cells would give −3.97 J/m², or less if those elements reacted in turn"]}, "run_times": ["structure search with the learned potential PET-MAD, 2 runs (118 to 243 atoms): 1,091 to 1,631 s each on 16 vCPUs (AMD EPYC).", "r²SCAN relaxation in our DFT code (118 atoms): 356 s on 16 vCPUs (Intel Xeon).", "r²SCAN single point in our DFT code (118 atoms): 406 s on 16 vCPUs (Intel Xeon)."]}